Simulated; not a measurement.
{"formula": "Th5Bi3", "space_group": "P6_3/mcm", "property": "orbital make-up of the electronic states", "method": {"name": "r²SCAN+rVV10, with Löwdin's projections of the states", "program": "our DFT code", "known_error": "In our tests on 61 crystals, our DFT code and VASP agreed within 0.05 eV on a centre and 1 point on a share nine times in ten, but another choice of orbitals often changes a share by 10 to 60% of itself, and typically moves a centre by 0.1 eV, or by 0.3 for an early metal's d and 0.7 for a metal's p."}, "notes": ["Our DFT code projects the states on free atoms' orbitals, made orthogonal by Löwdin's method, and our own script averages over energy, so counts and shares are approximate.", "A shell's centre is the mean energy of the middle 80% of its filled states, over all its element's atoms, and its marks are the means around their 10% and 90% points. Its count includes its share of the bonds, so a formally empty shell has one too.", "Energies are from the Fermi level, and states are counted down to −12 eV, or −17 for Th 6d, Bi 6s and Bi 6p. A shell may have gaps between its marks, so its centre is a mean and needn't be a level. Weight in a distant band can pull a mark far out, and the centre too.", "Densities of states are of both spins, and are converged to about 5%, except beside narrow peaks and in dips. Those at the Fermi level are averaged over about 0.1 eV, so beside a steep edge they take in its tail.", "The rest of the states lies in shells that aren't named, such as most elements' outer s, or in no orbital, as between the atoms. Most metals' empty p shells aren't projected on, so their neighbours' counts and shares take in part of that weight.", "The d shell of Th is wide enough to take in part of the neighbours' states, so its weight in the filled states and at the Fermi level can be too high.", "The f shell of Th is empty in the free atom, so its count is mixed in from other states, and its weight in the filled states and at the Fermi level depends much on the projection.", "These states are calculated without spin–orbit coupling, which would split Bi 6p, Th 5f and Th 6d."], "caution": "The crystal's structure or ground state is in some doubt; see the notes after the results.", "values": {"filled_shells": {"Th 6d": {"electrons_per_atom": 3.0, "centre_eV": -1.93, "lower_mark_eV": -5.8, "upper_mark_eV": -0.3}, "Th 5f": {"electrons_per_atom": 0.4, "centre_eV": -1.4, "lower_mark_eV": -4.0, "upper_mark_eV": -0.1}, "Bi 6s": {"electrons_per_atom": 1.5, "centre_eV": -11.4, "lower_mark_eV": -11.8, "upper_mark_eV": -10.3}, "Bi 6p": {"electrons_per_atom": 3.3, "centre_eV": -3.2, "lower_mark_eV": -4.5, "upper_mark_eV": -1.8}}, "states_at_the_fermi_level_per_eV_per_atom": 1.2, "mean_states_per_eV_per_atom_in_ranges_from_the_fermi_level": {"−1.5 to 0 eV": 0.87, "−0.3 to 0 eV": 0.92, "0 to 0.3 eV": 1.32, "0 to 1.5 eV": 1.84}, "shares_at_the_fermi_level_percent": {"Th 6d": 63, "Th 5f": 25, "Bi 6p": 5, "Bi 6s": 1, "the rest": 6}, "states_at_the_fermi_level_per_eV_per_atom_of_its_element": {"Th 6d": 1.2, "Th 5f": 0.48, "Bi 6s": 0.025, "Bi 6p": 0.17}}, "structure": {"cell": {"a": 9.525, "c": 6.468}, "sites": [["Th", "4d", "1/3", "2/3", 0], ["Th", "6g", 0.2555, 0, 0.25], ["Bi", "6g", 0.6138, 0, 0.25]], "relaxed_in": "r²SCAN+rVV10", "starting_structure": "a calculated one from the Materials Project"}, "ground_state": {"method": "r²SCAN+rVV10", "program": "our DFT code", "energy_above_hull_meV_per_atom": 78, "magnetic_order": "ferromagnetic", "kind_of_order_is_decided_in_this_method": false}, "notes_on_the_results": {"notes": ["Within 1.5 eV of the Fermi level the density of states, per eV and atom and averaged over about 0.1 eV, is highest (2.96) at the upper end of that range. Within 1.5 eV of the Fermi level it is lowest (0.44) at −0.45 eV.", "The remaining notes are on the crystal's structure and ground state.", "The magnetic order is undecided, since the lowest states are too close to rank with confidence. DFT often gives a metal weak moments that the real one lacks, so this one's may not be real.", "Spin–orbit coupling takes the ground state's largest spin moment from 0.12 to 0.07 μB."]}, "run_times": {"this_property": ["Our DFT code, r²SCAN+rVV10 single point with density of states, 2 runs (16 atoms, 640-point k-mesh for the density of states, spin-polarised): 2.1 min (150 k-points) and 3.0 min (441 k-points) on 16 vCPUs (AMD EPYC)."]}}